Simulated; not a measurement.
{"formula": "LiMn2ZrSe6", "space_group": "P-3m1", "property": "orbital make-up of the electronic states", "method": {"name": "r²SCAN+rVV10, with Löwdin's projections of the states", "program": "our DFT code", "known_error": "In our tests on 61 crystals, our DFT code and VASP agreed within 0.05 eV on a centre and 1 point on a share nine times in ten, but another choice of orbitals often changes a share by 10 to 60% of itself, and typically moves a centre by 0.1 eV, or by 0.3 for an early metal's d and 0.7 for a metal's p."}, "notes": ["Our DFT code projects the states on free atoms' orbitals, made orthogonal by Löwdin's method, and our own script averages over energy, so counts and shares are approximate.", "A shell's centre is the mean energy of the middle 80% of its filled states, over all its element's atoms, and its marks are the means around their 10% and 90% points. Its count includes its share of the bonds, so a formally empty shell has one too.", "Energies are from the Fermi level, and states are counted down to −12 eV, or −17 for Zr 4d and Se 4p. A shell may have gaps between its marks, so its centre is a mean and needn't be a level. Weight in a distant band can pull a mark far out, and the centre too.", "Densities of states are of both spins, and are converged to about 5%, except beside narrow peaks and in dips. Those at the Fermi level are averaged over about 0.1 eV, so beside a steep edge they take in its tail.", "The rest of the states lies in shells that aren't named, such as most elements' outer s, or in no orbital, as between the atoms. Most metals' empty p shells aren't projected on, so their neighbours' counts and shares take in part of that weight.", "These states are calculated without spin–orbit coupling, which would split Se 4p.", "The remaining notes are on the crystal's structure and ground state.", "Without a U, r²SCAN+rVV10 can turn an insulating sulfide or selenide with moments into a metal, as r²SCAN did GaV₄S₈ in our tests, though most such metals had no gap in HSE06 either.", "r²SCAN+rVV10 can give a metal moments that are too large, or that the real one lacks, and can choose the wrong order."], "caution": "The crystal's structure or ground state is in some doubt; see the notes after the results.", "structure": {"cell": {"a": 3.69, "c": 18.175}, "sites": [["Li", "1a", 0, 0, 0], ["Mn", "2c", 0, 0, 0.1714], ["Zr", "1b", 0, 0, 0.5], ["Se", "2d", "1/3", "2/3", 0.0906], ["Se", "2d", "1/3", "2/3", 0.4113], ["Se", "2d", "1/3", "2/3", 0.7548]], "relaxed_in": "r²SCAN+rVV10", "starting_structure": "a calculated one, made by putting other elements into a structure from the Materials Project or the Crystallography Open Database and relaxing it with the learned potential PET-OMat"}, "values": {"filled_shells": {"Mn 3d": {"electrons_per_atom": 5.3, "centre_eV": -3.68, "lower_mark_eV": -4.9, "upper_mark_eV": -2.1}, "Zr 4d": {"electrons_per_atom": 2.7, "centre_eV": null, "lower_mark_eV": null, "upper_mark_eV": -1.7}, "Se 4p": {"electrons_per_atom": 4.6, "centre_eV": -3.06, "lower_mark_eV": -5.0, "upper_mark_eV": -1.2}}, "states_at_the_fermi_level_per_eV_per_atom": 0.22, "mean_states_per_eV_per_atom_in_ranges_from_the_fermi_level": {"−1.5 to 0 eV": 0.32, "−0.3 to 0 eV": 0.29, "0 to 0.3 eV": 0.31, "0 to 1.5 eV": 0.46}, "shares_at_the_fermi_level_percent": {"Se 4p": 64, "Mn 3d": 26, "Zr 4d": 3, "the rest": 7}, "states_at_the_fermi_level_per_eV_per_atom_of_its_element": {"Mn 3d": 0.28, "Zr 4d": 0.076, "Se 4p": 0.23}}, "ground_state": {"method": "r²SCAN+rVV10", "program": "our DFT code", "energy_above_hull_meV_per_atom": 42, "magnetic_order": "ferromagnetic", "kind_of_order_is_decided_in_this_method": false}, "notes_on_the_results": {"notes": ["Part of Zr 4d lies far down, among the s bands, which pull its lower mark down to −9.5 eV, and can pull its centre too, which comes out at −3.44 eV, so neither is given as a value.", "Within 1.5 eV of the Fermi level the density of states, per eV and atom and averaged over about 0.1 eV, is highest (0.72) at +1.25 eV. Within 1.5 eV of the Fermi level it is lowest (0.19) at −0.50 eV.", "The remaining notes are on the crystal's structure and ground state.", "The crystal's relaxation moved far from the starting structure.", "The magnetic order is undecided, since the lowest states are too close to rank with confidence."]}, "run_times": {"this_property": ["Our DFT code, r²SCAN+rVV10 single point with density of states (10 atoms, 363 k-points, 1,764-point k-mesh for the density of states, spin-polarised): 54 s on 16 vCPUs (Intel Xeon)."]}}